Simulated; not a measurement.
{"formula": "Ir8Cu", "space_group": "I4/mmm", "property": "electric field gradients and quadrupole couplings", "method": {"name": "r²SCAN", "program": "dft", "known_error": "These runs use's own PAW data, which differ from the ground state's."}, "notes": ["The gradients are for atoms at rest. Vzz is the tensor's principal value of largest size. A coupling is the size of eQVzz/h, for the isotope's tabulated quadrupole moment Q (Stone, IAEA, INDC(NDS)-0833, 2021). A site's number counts its element's sites in the structure's order.", "Spin–orbit coupling is left out, which can move the gradients at and beside Ir. In our tests it moved some heavy elements' by next to nothing, and Bi's in Bi₂Se₃ by over half."], "caution": "Some of these results are doubtful; see the notes after them.", "values": {"sites": {"Ir1": {"Vzz_1e21_V_per_m2": -8.17, "asymmetry": 0.5, "Vzz_axis": "at right angles to c", "isotope": "191Ir", "quadrupole_coupling_size_MHz": 161, "highest_NQR_line_MHz": 84.0}, "Ir2": {"Vzz_1e21_V_per_m2": -4.49, "asymmetry": 0.95, "Vzz_axis": "along c", "isotope": "191Ir", "quadrupole_coupling_size_MHz": 88.5, "highest_NQR_line_MHz": 50.5}, "Cu": {"Vzz_1e21_V_per_m2": -0.16, "asymmetry": 0.0, "isotope": "63Cu", "quadrupole_coupling_size_MHz": 0.854, "highest_NQR_line_MHz": 0.427}}}, "structure": {"cell": {"a": 8.116, "c": 3.832}, "sites": [["Ir", "8h", 0.3305, 0.3305, 0], ["Ir", "8i", 0.3332, 0, 0], ["Cu", "2a", 0, 0, 0]], "relaxed_in": "r²SCAN", "starting_structure": "a calculated one from the Alexandria database"}, "ground_state": {"method": "r²SCAN", "program": "dft", "energy_above_hull_meV_per_atom": 78, "magnetic_order": "none"}, "notes_on_the_results": {"notes": ["By Löwdin's projections in the DFT code, Ir1's d orbitals hold 7.87 electrons, and dxy + dx²−y² − (dxz + dyz)/2 − dz² is 0.00, with z along the axis of Vzz; Ir2's d orbitals hold 7.89 electrons, and dxy + dx²−y² − (dxz + dyz)/2 − dz² is −0.01, with z along the axis of Vzz. These counts move charge from anions to cations, so they compare only between sites with like neighbours, and to about 0.03 electron. A positive imbalance makes Vzz more positive, but uneven p orbitals, which aren't counted, often outweigh it.", "The gradient at Ir1 and Ir2 is less sure than the known error says.", "At Cu, a coarser mesh of k-points may change the gradient by up to a quarter, or by 0.04 × 10²¹ V/m² where it is small.", "Where the asymmetry is near 1, Vzz's sign and axis say little."]}, "run_times": {"this_property": ["r²SCAN single point with electric field gradients (9 atoms, 3,000 k-points): 77 s on 4 vCPUs (Intel Xeon).", "r²SCAN single point with electric field gradients on a coarser k-mesh as a check (9 atoms, 1,536 k-points): 66 s on 4 vCPUs (Intel Xeon).", "r²SCAN single point (9 atoms, 648 k-points): 54 s on 4 vCPUs (Intel Xeon).", "Together these used 13 vCPU-minutes."]}}